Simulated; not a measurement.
{"formula": "Zr2TiCu", "space_group": "P4/mmm", "property": "optical response and colour of a metal", "method": {"name": "r²SCAN", "program": "dft", "known_error": "In our tests on 21 metals, its reflectance near 633 nm missed the measured one by 4 percentage points in the median, but by 19 to 28 in copper, TiN and AuAl₂, and in an earlier test by 38 in VN."}, "notes": ["The spectrum is that of independent particles, without local fields or spin–orbit coupling. The free electrons' damping isn't calculated, but taken as 0.1 eV. The transitions between bands are smeared by 0.1 eV, and their lifetimes, which would smooth peaks and dips, are left out.", "A reflectance is a flat surface's at normal incidence, and the colour is that of its mirror reflection in daylight. They and ε are means over polarisations. The film is free-standing and has that mean ε, and the sunlight is AM1.5G. The sphere is far smaller than the wavelength, and a value for a range is a mean over photon energy.", "r²SCAN puts the filled d bands of Cu too high, so any transitions from them begin too low, in a true metal by some tenths of an eV.", "The lowest plasmon is taken as the first energy at which ε₁ rises through zero with an ε₂ under 2, or under 5 if that zero is sharp. The strongest peak of energy loss can lie far higher. Over 8 eV ε₁ often grazes zero, so the plasmon can be many eV wide, and another zero could have counted. Its energy hasn't been tested against measurement."], "values": {"unscreened_plasma_energy_of_free_electrons_eV": 3.45, "least_unscreened_plasma_energy_over_polarisations_eV": 2.77, "polarisation_of_plasmon_and_onset": "across c", "lowest_plasmon_eV": 15.43, "interband_onset_eV": null, "reflectance_percent": {"450 nm": 53, "550 nm": 61, "633 nm": 69, "650 nm": 70}, "permittivity_at_633_nm": {"ε1": -13, "ε2": 22}, "interband_ε2": {"0.5 eV": 71, "0.75 eV": 50, "1 eV": 53, "1.25 eV": 52, "1.5 eV": 46, "2 eV": 20, "3 eV": 13, "5 eV": 8.3}, "plasmonic_quality_−ε1/ε2_at_633_nm": 0.62, "colour_CIELAB": {"L*": 83, "a*": 3, "b*": 8, "C*": 9}, "sunlight_absorbed_by_an_opaque_piece_percent": 35, "daylight_through_a_10_nm_film_percent": 25, "width_of_hyperbolic_range_eV": 0.0, "absorption_of_a_small_sphere_in_water_um2_per_um3": {"400 to 700 nm": 16, "700 to 1350 nm": 3.0}, "mean_interband_ε2_from_800_to_2500_nm": 53}, "structure": {"cell": {"a": 3.096, "c": 7.815}, "sites": [["Zr", "2g", 0, 0, 0.2662], ["Ti", "1c", 0.5, 0.5, 0], ["Cu", "1d", 0.5, 0.5, 0.5]], "relaxed_in": "r²SCAN", "starting_structure": "a calculated one from the Alexandria database"}, "ground_state": {"method": "r²SCAN", "program": "dft", "energy_above_hull_meV_per_atom": 39, "magnetic_order": "none"}, "notes_on_the_results": {"notes": ["The free electrons' plasma energy is 3.45 eV (3.7 across c and 2.8 along c). The plasmon is given for light polarised across c, where the crystal conducts best. That polarisation's ε₁ first rises through zero at 0.80 eV, but with an ε₂ of 48 that is too damped to count as a plasmon. The lowest zero that is sharp, or has little loss, is the plasmon at 15.43 eV.", "Up to 8 eV, the mean ε₂ of the transitions between bands has a local peak of 4.5 at 7.4 eV. For light polarised across c, the ε₂ of the transitions between bands is already over 1 at 0.3 eV, the lowest energy that is looked at, so no onset is given. A clear window, in which it stays under 1 just above the plasmon, is looked for only where the plasmon lies under 5 eV.", "At 633 nm, depending on the polarisation, it reflects 68% across c and 70% along c, a contrast of 2 points.", "The absorption of a small sphere of it in water has no strong, clear peak between 0.5 and 5 eV, but rises to 63 μm² per μm³ by 5 eV. The sphere's plasmon needs ε₁ near −3.5 and a small ε₂.", "From 1.08 eV to 1.35 eV, ε₁ is negative for one polarisation and positive for another, and that is the widest of several such stretches. But to count as hyperbolic it has to be larger in size than ε₂ in both, and no such range is 0.05 eV wide. Within that stretch it comes nearest at 1.28 eV, where ε is 4.5 + 52i across c and −4.7 + 55i along c."]}, "run_times": {"this_property": ["r²SCAN single point with independent-particle optics (4 atoms, 768 k-points, 192-point k-mesh for the optics, 67 bands, k·p interpolation between the k-points): 32 s on 4 vCPUs (AMD EPYC)."]}}